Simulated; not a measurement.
{"formula": "C4H10N10O8P2Zn3", "space_group": "C2/c", "property": "band gap", "method": {"name": "HSE06, without phonons or spin–orbit coupling, but for the values that name the coupling", "program": "dft", "known_error": "In our tests on crystals other than halides to which it gave 4 to 6 eV, HSE06 missed 14 measured band gaps by 0.4 eV on average, nearly always too narrow, and 28 edges of absorption by as much, either way."}, "structure": {"cell": {"a": 18.844, "b": 5.127, "c": 16.147, "beta": 114.19}, "sites": [["Zn", "4e", 0, 0.225, 0.25], ["Zn", "8f", 0.1819, 0.4331, 0.0342], ["C", "8f", 0.0746, 0.3584, 0.1273], ["C", "8f", 0.1473, 0.3108, 0.6852], ["P", "8f", 0.1462, 0.0724, 0.4166], ["O", "8f", 0.0669, 0.0207, 0.8423], ["O", "8f", 0.1426, 0.3687, 0.4248], ["O", "8f", 0.1597, 0.0606, 0.0081], ["O", "8f", 0.2099, 0.0107, 0.8854], ["N", "8f", 0.0403, 0.1584, 0.0716], ["N", "8f", 0.0583, 0.4298, 0.1963], ["N", "8f", 0.1053, 0.3568, 0.7328], ["N", "8f", 0.1294, 0.4877, 0.6177], ["N", "8f", 0.202, 0.8742, 0.2037], ["H", "8f", 0.008, 0.0386, 0.0924], ["H", "8f", 0.0734, 0.0735, 0.0425], ["H", "8f", 0.0978, 0.2455, 0.7819], ["H", "8f", 0.2076, -0.001, 0.7542], ["H", "8f", 0.2131, 0.0627, 0.6506]], "relaxed_in": "r²SCAN+rVV10", "starting_structure": "a measured one from the Crystallography Open Database"}, "values": {"band_gap_eV": 5.53, "gap_type": "direct", "valence_top_at": "Γ", "conduction_bottom_at": "Γ", "least_direct_gap_eV": 5.53, "band_gap_with_spin_orbit_eV": 5.53}, "ground_state": {"method": "r²SCAN+rVV10", "program": "dft", "energy_above_hull_meV_per_atom": 44, "band_gap_eV": 4.41, "magnetic_order": "none"}, "notes_on_the_results": {"notes": ["Spin–orbit coupling doesn't change the gap in r²SCAN on this structure, and so is taken not to change HSE06's."]}, "run_times": {"this_property": ["HSE06 single point with band energies (74 atoms, 12 k-points, bands at 4 k-points): 48 s on 32 vCPUs (AMD EPYC).", "r²SCAN single point, 2 runs (74 atoms): 12 s (25 k-points) and 21 s (54 k-points) on 16 vCPUs (AMD EPYC).", "r²SCAN single point with band energies, 2 runs (74 atoms, 25 k-points): 14 s (bands at 5 k-points) and 31 s (bands at 52 k-points) on 16 vCPUs (AMD EPYC).", "r²SCAN+SOC single point with band energies (74 atoms, 25 k-points, with a search for the band edges over many further k-points): 47 s on 16 vCPUs (AMD EPYC).", "Together these used 59 vCPU-minutes.", "Of these, the runs added for a study of the band edges with spin–orbit coupling (methods run: r²SCAN, r²SCAN+SOC) used 33 vCPU-minutes.", "A calculation may also rest on runs that weren't added for it."]}}